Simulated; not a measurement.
{"formula": "Y3Ir3Ga", "space_group": "Cmcm", "property": "Bader charges", "method": {"name": "r²SCAN, with Bader's analysis of the density", "program": "our DFT code", "known_error": "In our tests on over 100 crystals, our DFT code's and VASP's mean charges of an element differed by 0.01 e in the median, and by about 0.3 e at most, in perchlorates, where our DFT code's match a calculation with all the electrons."}, "notes": ["Sites are numbered by element in the order of the structure's list, and are given only where an element's atoms differ by 0.05 e or more.", "A Bader charge is not an oxidation state: in a salt it's usually smaller, and in an alloy it also counts how the atoms share the space.", "Our own script averages the atoms' charges, and gives any maximum of the density on a bond between two like atoms of a non-metal or metalloid to those atoms.", "Electrons between the atoms, as in an electride, count as an atom's unless the density has a maximum there.", "The values leave out spin–orbit coupling."], "values": {"mean_charges_e": {"Y": 1.68, "Ir": -1.75, "Ga": 0.2}, "charges_of_unlike_sites_e": {"Ir1": -1.92, "Ir2": -1.66}, "mean_basin_volumes_Å3": {"Y": 15.3, "Ir": 27.4, "Ga": 16.4}}, "structure": {"cell": {"a": 4.114, "b": 10.236, "c": 13.711}, "sites": [["Y", "4c", 0, 0.0146, 0.25], ["Y", "8f", 0, 0.2956, 0.1059], ["Ir", "4c", 0, 0.7304, 0.25], ["Ir", "8f", 0, 0.4139, 0.5884], ["Ga", "4a", 0, 0, 0]], "relaxed_in": "r²SCAN", "starting_structure": "a calculated one from the Alexandria database"}, "ground_state": {"method": "r²SCAN", "program": "our DFT code", "energy_above_hull_meV_per_atom": 8, "magnetic_order": "none"}, "run_times": {"this_property": ["Our DFT code, r²SCAN single point with Bader charges (14 atoms, 324 k-points): 20 s on 16 vCPUs (AMD EPYC)."]}}